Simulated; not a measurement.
{"material": "NiAl(110) on NbC(110) (rock salt structure)", "family": "metal films on conducting carbides and nitrides", "design": {"metal": "NiAl(110)", "substrate": "NbC(110)"}, "interface": "NiAl(110) on NbC(110) (rock salt structure)", "metal_structure": "caesium chloride", "model": "A clean film on a clean face, at 0 K. It is strained to a common cell with at least six of its atoms to a layer, and never to a smaller one or a multiple of that, even where the two lattices match, so it usually meets the face at many different sites. The work of adhesion is the work to part them, or twice the metal's surface energy if that is less. The contact angle follows from it by the Young–Dupré equation.", "method": "r²SCAN+rVV10 with PAW at 450 eV, in the DFT code. The learned potential PET-MAD searched for the face's reconstruction and the film's placing, and DFT relaxed the lowest that it found, with the ceramic's lower half held and the film's outer layers rigid. There is no dipole correction. The metal's surface energy is for the film's own strain, by r²SCAN+rVV10, with its own PAW datasets and a smooth cutoff centred on 480 eV. The crystal was strained in the plane as the film is, and its planes' spacing was relaxed. A slab of eight such planes, with one cell in the plane and so no room to reconstruct, was relaxed, and counted from that crystal. With no strain that method gives 2.00 J/m², against 2.00 at 450 eV in the DFT code. Each material's crystal, the ceramic's surface energy and an insulator's band edges were calculated once beforehand, and aren't among this design's timed runs. The crystals and edges are from the DFT code, and a surface energy whose method isn't given above is from the DFT code.", "check_against_measurements": {"summary": "The work of adhesion was compared with published wetting, mostly read at second hand (Samsonov 1980, Xiao 1996, Nicholas 1998, Frage 2002, and others). Nearly all is of liquid drops, whose works were divided by 0.78, the median ratio of the liquids' measured tensions to the calculated surface energies. Only six pairs on these crystals were scored, too few for a verdict. Changes between Ag, Cu, Co and Ni on TiN were 0.89 J/m² off, against 1.68 for predicting none. The one change of substrate was 2.7 J/m² off, against a single doubtful angle for Co on ZrN, so the least change is supported only for a change of metal. On TiN and TiC, Ag, Cu, Co and Sn came out 0.5 to 1.2 J/m² too high. Pairs that reacted in the laboratory or were disputed were left out, though some are allowed here, such as Co on TiC. The angle was not scored, and the height is unchecked. Those six are all on the rock salt structure. Two that were found later, Cu on Mo₂C and Ag on Ti₂SnC, were missed by 0.1 and 0.2 J/m². The second was calculated to wet fully, so its value is just twice silver's surface energy. The other structures are unchecked, as are films of Sb, Bi and compounds.", "properties": {"work of adhesion": {"bar": "missed, with an error in a change of 1.30 J/m² where at most 0.45 was allowed, on 4 independent changes where 8 were needed", "least_change_taken_as_resolved": "1.5 J/m²"}}}, "warnings": ["The film is perfectly ordered, and none of its elements is let gather at a face. Its contact angle is only formal."], "caution": "Some of these results are doubtful; see the notes after them.", "work_of_adhesion_J_per_m2": 3.44, "work_to_part_J_per_m2": 3.44, "work_to_part_before_sides_relax_J_per_m2": 4.34, "work_to_part_by_PET_MAD_J_per_m2": 2.95, "given_back_as_sides_relax_J_per_m2": {"film": 0.77, "ceramic": 0.13}, "contact_angle_degrees": 28, "metal_surface_energy_J_per_m2": 1.82, "ceramic_surface_energy_mean_of_both_faces_J_per_m2": 3.48, "first_layer_above_highest_ceramic_atom_angstrom": 2.06, "first_layer_to_nearest_ceramic_atom": {"Al–Nb": {"least_angstrom": 2.64, "mean_angstrom": 2.88, "film_atoms": 4, "film_atoms_near_the_least": 3, "near_means_within_angstrom": 0.35}, "Al–C": {"least_angstrom": 2.06, "mean_angstrom": 2.78, "film_atoms": 4, "film_atoms_near_the_least": 2, "near_means_within_angstrom": 0.35}, "Ni–Nb": {"least_angstrom": 2.6, "mean_angstrom": 2.82, "film_atoms": 4, "film_atoms_near_the_least": 2, "near_means_within_angstrom": 0.35}, "Ni–C": {"least_angstrom": 1.93, "mean_angstrom": 2.63, "film_atoms": 4, "film_atoms_near_the_least": 2, "near_means_within_angstrom": 0.35}}, "in_the_top_angstrom_of_a_cell_of_the_bare_face": "1 C and 1 Nb", "area_angstrom2": 42.5, "film_principal_strains": [-0.0408, -0.0408], "angle_as_laid_between_film_shortest_in_plane_bond_and_face_shortest_repeat_degrees": 0.0, "k_mesh": [5, 3, 1], "crystals": ["NiAl is indexed in Pm-3m, with a = 2.857 Å, as DFT relaxed it. It started from the Crystallography Open Database's entry 9008802, which PET-MAD relaxed first."], "structure_relaxed_by_PET_MAD": {"cell_angstrom": [[3.165, 4.475, 0.0], [-6.329, 4.475, 0.0], [0.0, 0.0, 27.312]], "elements": ["Nb", "Nb", "Nb", "C", "C", "C", "Nb", "Nb", "Nb", "C", "C", "C", "Nb", "Nb", "Nb", "C", "C", "C", "Nb", "Nb", "Nb", "C", "C", "C", "Nb", "Nb", "Nb", "C", "C", "C", "Nb", "Nb", "Nb", "C", "C", "C", "Al", "Al", "Al", "Al", "Ni", "Ni", "Ni", "Ni", "Al", "Al", "Al", "Al", "Ni", "Ni", "Ni", "Ni", "Al", "Al", "Al", "Al", "Ni", "Ni", "Ni", "Ni", "Al", "Al", "Al", "Al", "Ni", "Ni", "Ni", "Ni"], "positions_angstrom": [[-1.582, 6.713, 5.678], [1.582, 2.238, 5.678], [-1.582, 2.238, 5.678], [-1.582, 4.476, 5.5], [-4.747, 4.476, 5.5], [1.582, 4.476, 5.5], [-3.165, 4.476, 6.98], [-0.0, 0.0, 6.98], [-0.0, 4.476, 6.98], [-3.164, 6.713, 7.043], [0.0, 2.238, 7.043], [-3.164, 2.238, 7.043], [-1.582, 6.713, 8.652], [1.582, 2.238, 8.652], [-1.582, 2.238, 8.652], [-1.582, 4.475, 8.652], [-4.747, 4.475, 8.652], [1.582, 4.475, 8.652], [-3.16, 4.479, 10.238], [-0.006, 0.002, 10.238], [-0.0, 4.478, 10.261], [-3.165, 6.713, 10.223], [-0.01, 2.237, 10.23], [-3.154, 2.237, 10.23], [-1.566, 6.714, 11.843], [1.56, 2.24, 11.844], [-1.585, 2.238, 11.867], [-1.601, 4.48, 11.861], [-4.747, 4.474, 11.851], [1.6, 4.467, 11.862], [-3.185, 4.493, 13.31], [0.02, -0.012, 13.312], [-0.005, 4.475, 13.292], [-3.164, 6.713, 13.335], [0.038, 2.259, 13.461], [-3.202, 2.217, 13.456], [1.58, 6.709, 14.776], [-1.577, 8.952, 15.676], [3.173, 8.953, 15.932], [-0.004, 11.19, 15.372], [0.867, 8.904, 15.746], [3.825, 6.714, 15.39], [-0.669, 6.709, 15.378], [2.31, 4.524, 15.753], [0.002, 7.788, 17.665], [3.189, 5.616, 17.676], [1.601, 10.092, 17.713], [4.752, 7.789, 17.709], [2.352, 7.818, 17.81], [-0.756, 10.059, 17.678], [0.838, 5.586, 17.819], [-2.382, 7.819, 17.666], [1.599, 6.7, 19.791], [-1.565, 8.937, 19.791], [3.182, 8.937, 19.791], [0.017, 11.175, 19.791], [0.808, 8.937, 19.791], [3.973, 6.7, 19.791], [-0.774, 6.7, 19.791], [2.39, 4.462, 19.791], [0.017, 7.818, 21.812], [3.182, 5.581, 21.812], [1.599, 10.056, 21.812], [4.764, 7.818, 21.812], [2.39, 7.818, 21.812], [-0.774, 10.056, 21.812], [0.808, 5.581, 21.812], [-2.356, 7.818, 21.812]]}, "structure_relaxed_by_DFT": {"cell_angstrom": [[3.165, 4.475, 0.0], [-6.329, 4.475, 0.0], [0.0, 0.0, 27.312]], "elements": ["Nb", "Nb", "Nb", "C", "C", "C", "Nb", "Nb", "Nb", "C", "C", "C", "Nb", "Nb", "Nb", "C", "C", "C", "Nb", "Nb", "Nb", "C", "C", "C", "Nb", "Nb", "Nb", "C", "C", "C", "Nb", "Nb", "Nb", "C", "C", "C", "Al", "Al", "Al", "Al", "Ni", "Ni", "Ni", "Ni", "Al", "Al", "Al", "Al", "Ni", "Ni", "Ni", "Ni", "Al", "Al", "Al", "Al", "Ni", "Ni", "Ni", "Ni", "Al", "Al", "Al", "Al", "Ni", "Ni", "Ni", "Ni"], "positions_angstrom": [[-1.582, 6.713, 5.678], [1.582, 2.238, 5.678], [-1.582, 2.238, 5.678], [-1.582, 4.476, 5.5], [-4.747, 4.476, 5.5], [1.582, 4.476, 5.5], [-3.165, 4.476, 6.98], [-0.0, 0.0, 6.98], [-0.0, 4.476, 6.98], [-3.164, 6.713, 7.043], [0.0, 2.238, 7.043], [-3.164, 2.238, 7.043], [-1.582, 6.713, 8.652], [1.582, 2.238, 8.652], [-1.582, 2.238, 8.652], [-1.582, 4.475, 8.652], [-4.747, 4.475, 8.652], [1.582, 4.475, 8.652], [-3.163, 4.48, 10.249], [0.001, 0.005, 10.249], [0.001, 4.48, 10.254], [-3.164, 6.717, 10.217], [-0.005, 2.242, 10.218], [-3.158, 2.241, 10.218], [-1.566, 6.714, 11.829], [1.57, 2.24, 11.827], [-1.581, 2.238, 11.854], [-1.597, 4.479, 11.833], [-4.746, 4.477, 11.83], [1.6, 4.474, 11.833], [-3.173, 4.532, 13.285], [0.013, -0.049, 13.287], [0.002, 4.472, 13.274], [-3.164, 6.715, 13.337], [-0.013, 2.254, 13.405], [-3.143, 2.225, 13.393], [1.577, 6.715, 14.8], [-1.582, 8.951, 15.706], [3.166, 8.964, 15.918], [-0.012, 11.189, 15.392], [0.859, 8.895, 15.735], [3.848, 6.712, 15.222], [-0.713, 6.72, 15.173], [2.306, 4.535, 15.738], [-0.016, 7.767, 17.627], [3.19, 5.634, 17.642], [1.595, 10.104, 17.685], [4.741, 7.776, 17.676], [2.333, 7.831, 17.81], [-0.747, 10.042, 17.708], [0.842, 5.571, 17.831], [-2.407, 7.836, 17.698], [1.592, 6.701, 19.784], [-1.573, 8.938, 19.784], [3.174, 8.938, 19.784], [0.01, 11.176, 19.784], [0.801, 8.938, 19.784], [3.965, 6.701, 19.784], [-0.782, 6.701, 19.784], [2.383, 4.463, 19.784], [0.009, 7.82, 21.804], [3.174, 5.582, 21.804], [1.592, 10.057, 21.804], [4.756, 7.82, 21.804], [2.383, 7.819, 21.804], [-0.782, 10.057, 21.804], [0.801, 5.582, 21.804], [-2.364, 7.819, 21.804]]}, "notes_on_the_results": {"warnings": ["The first layer has been pulled out of shape. For 1 of its 4 Al, the nearest atom of the film's other layers is 3.30 Å away, against 2.44 Å as it was laid. Parting the film just behind that layer wasn't calculated.", "To fit the cell, the film's area is reduced by over 5%. The metal's surface energy is that strained film's. The comparison with measurements used unstrained ones, so it doesn't test this one.", "The work to part, the contact angle and any cap on the work of adhesion are the strained film's too. A thick film or a drop would shed the strain, and its values would need a less strained cell."]}, "run_times": ["search of a film's placings with PET-MAD (68 atoms): 56 s on 16 vCPUs (AMD EPYC).", "r²SCAN+rVV10 relaxation of a slab, 5 runs (32 to 68 atoms): 64 to 335 s each on 16 vCPUs (AMD EPYC, Intel Xeon).", "r²SCAN+rVV10 relaxation of a metal's crystal and slab, 2 runs (16 atoms): 19 to 86 s each on 16 vCPUs (AMD EPYC, Intel Xeon)."]}